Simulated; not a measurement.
{"formula": "CsNaThO3", "space_group": "P2_1/m", "property": "spin–orbit splittings at the band edges", "method": {"name": "r²SCAN with spin–orbit coupling", "program": "dft", "known_error": "In our tests on 11 semiconductors with no atom heavier than tellurium, r²SCAN's split-off energies were typically 5% under the measured ones (in Carrier and Wei, arXiv:cond-mat/0403409), while its gaps are usually too narrow, and its spin splittings have had only one test against measurement (Sakano et al., arXiv:1205.3005)."}, "notes": ["The bands, and so the gap, were made self-consistent with spin–orbit coupling, with no atom moved.", "The crystal has an inversion, which with time reversal keeps every level twofold, so no band's spins are split.", "Coordinates of k are in the reciprocal axes of the conventional cell.", "The remaining notes are on the crystal's structure and ground state.", "The gap in r²SCAN is typically 20 to 30% too narrow, by our tests.", "With spin–orbit coupling a gap in r²SCAN is usually too narrow, so it needn't be nearer the real one than the gap without."], "values": {"r²SCAN_gap_without_the_coupling_eV": 3.4, "r²SCAN_gap_with_the_coupling_eV": 3.18, "valence_top_at": "zone-boundary point k = (0, 0, 0.5)", "conduction_bottom_at": "Γ", "valence_spin_splitting_meV": 0, "valence_spin_splitting_coefficient_α_eV_Å": 0, "conduction_spin_splitting_meV": 0, "conduction_spin_splitting_coefficient_α_eV_Å": 0}, "structure": {"cell": {"a": 7.368, "b": 3.763, "c": 9.802, "beta": 108.21}, "sites": [["Cs", "2e", 0.1348, 0.25, 0.1943], ["Na", "2e", 0.8462, 0.25, 0.4514], ["Th", "2e", 0.373, 0.25, 0.8299], ["O", "2e", 0.0819, 0.25, 0.6706], ["O", "2e", 0.5517, 0.25, 0.2766], ["O", "2e", 0.6724, 0.25, 0.0236]], "relaxed_in": "r²SCAN", "starting_structure": "a calculated one from the Alexandria database"}, "ground_state": {"method": "r²SCAN", "program": "dft", "energy_above_hull_meV_per_atom": 64, "magnetic_order": "none"}, "notes_on_the_results": {"notes": ["Without the coupling, neither edge is a threefold level that lies clear of the other bands, so no split-off energy is given."]}, "run_times": {"this_property": ["r²SCAN+SOC single point with band energies (12 atoms, 36 k-points, with a search for the band edges over many further k-points): 13 s on 16 vCPUs (Intel Xeon)."]}}